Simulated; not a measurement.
{"formula": "ScHf7Zr2", "space_group": "Cmmm", "property": "orbital make-up of the electronic states", "method": {"name": "r²SCAN, with Löwdin's projections of the states", "program": "our DFT code", "known_error": "In our tests on 61 crystals, our DFT code and VASP agreed within 0.05 eV on a centre and 1 point on a share nine times in ten, but another choice of orbitals often changes a share by 10 to 60% of itself, and typically moves a centre by 0.1 eV, or by 0.3 for an early metal's d and 0.7 for a metal's p."}, "notes": ["Our DFT code projects the states on free atoms' orbitals, made orthogonal by Löwdin's method, and our own script averages over energy, so counts and shares are approximate.", "A shell's centre is the mean energy of the middle 80% of its filled states, over all its element's atoms, and its marks are the means around their 10% and 90% points. Its count includes its share of the bonds, so a formally empty shell has one too.", "Energies are from the Fermi level, and states are counted down to −17 eV. A shell may have gaps between its marks, so its centre is a mean and needn't be a level. Weight in a distant band can pull a mark far out, and the centre too.", "Densities of states are of both spins, and are converged to about 5%, except beside narrow peaks and in dips. Those at the Fermi level are averaged over about 0.1 eV, so beside a steep edge they take in its tail.", "The rest of the states lies in shells that aren't named, such as most elements' outer s, or in no orbital, as between the atoms. Most metals' empty p shells aren't projected on, so their neighbours' counts and shares take in part of that weight.", "The d shell of Sc is wide enough to take in part of the neighbours' states, so its weight in the filled states and at the Fermi level can be too high.", "These states are calculated without spin–orbit coupling, which would split Hf 5d."], "structure": {"cell": {"a": 4.897, "b": 14.803, "c": 6.212}, "sites": [["Sc", "2a", 0, 0, 0], ["Hf", "2d", 0, 0, 0.5], ["Hf", "4i", 0, 0.2047, 0], ["Hf", "8n", 0, 0.3954, 0.2531], ["Zr", "4j", 0, 0.1998, 0.5]], "relaxed_in": "r²SCAN", "starting_structure": "a calculated one from the Alexandria database"}, "values": {"filled_shells": {"Sc 3d": {"electrons_per_atom": 1.8, "centre_eV": -1.23, "lower_mark_eV": -3.0, "upper_mark_eV": -0.2}, "Hf 5d": {"electrons_per_atom": 3.0, "centre_eV": -1.48, "lower_mark_eV": -3.1, "upper_mark_eV": -0.3}, "Zr 4d": {"electrons_per_atom": 3.3, "centre_eV": -1.55, "lower_mark_eV": -3.2, "upper_mark_eV": -0.3}}, "states_at_the_fermi_level_per_eV_per_atom": 0.87, "mean_states_per_eV_per_atom_in_ranges_from_the_fermi_level": {"−1.5 to 0 eV": 1.16, "−0.3 to 0 eV": 0.94, "0 to 0.3 eV": 0.96, "0 to 1.5 eV": 1.16}, "shares_at_the_fermi_level_percent": {"Hf 5d": 61, "Zr 4d": 18, "Sc 3d": 8, "the rest": 12}, "states_at_the_fermi_level_per_eV_per_atom_of_its_element": {"Sc 3d": 0.69, "Hf 5d": 0.77, "Zr 4d": 0.8}}, "ground_state": {"method": "r²SCAN", "program": "our DFT code", "energy_above_hull_meV_per_atom": 73, "magnetic_order": "none"}, "notes_on_the_results": {"notes": ["Within 1.5 eV of the Fermi level the density of states, per eV and atom and averaged over about 0.1 eV, is highest (1.68) at +1.20 eV. Within 1.5 eV of the Fermi level it is lowest (0.87) at +0.05 eV."]}, "run_times": {"this_property": ["Our DFT code, r²SCAN single point with density of states (10 atoms, 384 k-points, 2,156-point k-mesh for the density of states): 2.5 min on 16 vCPUs (Intel Xeon)."]}}